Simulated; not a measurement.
{"formula": "Tl2Mn2Cl7", "space_group": "C2/m", "property": "magnetic ordering temperature, exchange couplings and magnons", "method": {"name": "r²SCAN+U+rVV10 (U = 1.7 eV on Mn) fit to collinear orders' energies, with a classical Monte Carlo", "program": "The DFT code and UppASD 6.0.2", "known_error": "On oxides and fluorides with a U it was mostly too low, and came within a quarter of the measured ordering temperature for 7 of 9 in our first test but only 1 of 11 in a second, where it gave 0.1 to 2 times the measured one, and it was far too high for a ferromagnetic iodide."}, "notes": ["The couplings are from the energies of collinear orders, with the relaxed crystal held. 15 runs were made, in cells of up to 44 atoms. The k-meshes have 18 to 48 points.", "The magnons are from linear spin-wave theory without anisotropy.", "The Curie–Weiss temperature is much rougher than an ordering temperature, and can have the wrong sign where couplings compete.", "A coupling's neighbours are the number of such pairs that an atom of its first site has, on average.", "With the same couplings, quantum spins S would have mean-field and Curie–Weiss temperatures (S + 1)/S times as large as these classical ones.", "With a U the couplings and magnons may still be too strong. Classical spins order too low, which can hide that in the temperature.", "The values leave out spin–orbit coupling.", "The remaining notes are on the crystal's structure and ground state.", "In our tests on five chlorides and bromides, the gap in r²SCAN with a U was up to 1.5 eV too narrow.", "r²SCAN+U+rVV10 can choose the wrong magnetic order, or give one to a crystal that really has none."], "caution": "Some of these results are doubtful; see the notes after them.", "values": {"neel_temperature_K": 137, "mean_field_temperature_K": 586, "curie_weiss_temperature_K": 390, "model_keeps_the_order": true, "magnon_bandwidth_meV": 123, "fastest_magnon_speed_km_per_s": 9.1, "slowest_magnon_speed_km_per_s": 4.0, "mean_spins_with_what_they_induce_μB": {"Mn": 4.5}, "chief_couplings": [{"pair": "Mn–Mn", "distance_Å": 3.7, "neighbours": 1, "spins": "parallel", "J_meV": 4.7}, {"pair": "Mn–Mn", "distance_Å": 4.84, "neighbours": 1, "spins": "parallel", "J_meV": 118.1}, {"pair": "Mn–Mn", "distance_Å": 5.16, "neighbours": 2, "spins": "opposed", "J_meV": -5.0}, {"pair": "Mn–Mn", "distance_Å": 7.08, "neighbours": 1, "spins": "opposed", "J_meV": -8.0}, {"pair": "Mn–Mn", "distance_Å": 7.08, "neighbours": 1, "spins": "opposed", "J_meV": -7.3}, {"pair": "Mn–Mn", "distance_Å": 7.46, "neighbours": 1, "spins": "parallel", "J_meV": 3.3}]}, "structure": {"cell": {"a": 14.967, "b": 5.16, "c": 7.592, "beta": 109.3}, "sites": [["Tl", "4i", 0.4061, 0, 0.1137], ["Mn", "4i", 0.1608, 0, 0.4942], ["Cl", "2c", 0, 0, 0.5], ["Cl", "4i", 0.1007, 0, 0.1719], ["Cl", "4i", 0.2083, 0, 0.8225], ["Cl", "4i", 0.3277, 0, 0.501]], "relaxed_in": "r²SCAN+U+rVV10 (U = 1.7 eV on Mn)", "starting_structure": "a calculated one from the Alexandria database"}, "ground_state": {"method": "r²SCAN+U+rVV10", "program": "dft", "energy_above_hull_meV_per_atom": 66, "magnetic_order": "antiferromagnetic"}, "notes_on_the_results": {"notes": ["They are fitted to E = −Σ J e·e over pairs of unit vectors, so a positive J favours parallel spins. There are 7 couplings, out to 7.5 Å, which take in those of longer bonds. Of the couplings, 1 is too small to tell from none, and taken as none. The fit misses the energies by 2.2 meV per spin, where those energies span 140 meV per spin. So large a misfit could hide weak couplings that matter, so the results are rough.", "All of one atom's couplings add up to: Mn +151 meV. In such a sum each counts as positive where it favours this order. In the model, parallel spins lie 25 meV per spin above this order, with the structure held.", "In the model this order is stable against every small turn, so no spiral, canting or other order lies lower."]}, "run_times": {"this_property": ["r²SCAN+U+rVV10 single point, 15 runs (spin-polarised): from 12 s to 71 s (both of those: 22 atoms, 48 k-points) on 16 vCPUs (Intel Xeon), summing to 11 min.", "UppASD, classical Heisenberg Monte Carlo temperature scan with the model's ground state and spin waves (4 spins and 14 couplings per cell, supercells of some thousands of spins): 23 s on 16 vCPUs (Intel Xeon).", "Together these used 2.9 vCPU-hours."]}}